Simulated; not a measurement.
{"molecule": "Zr(NH2)3(NMe2)", "what": "The cross section and rate for the ionisation of triamido(dimethylamido)zirconium by electrons, with its polarisability, in the gas", "formula": "C2H12N4Zr", "ligands": {"NH2": "amido", "NMe2": "dimethylamido"}, "about": "Each species is calculated as one molecule in vacuum, in its lowest form found. Molecules are chosen to fill series, and some have never been made.", "series": ["The ions of M(NH2)3(NMe2), in the gas", "The ions of Zr(NMe2)X3, in the gas", "The ions of Zr(NH2)3X, in the gas", "The ions of Zr(NH2)ₙ(NMe2), in the gas", "The ions of Zr(NH2)₄₋ₙ(NMe2)ₙ, in the gas"], "method": {"structure": "The lowest form found of the neutral, a singlet, from starts that the learned potential OrbMol-v2 proposed. It was relaxed in ωB97X-D3(BJ), in PySCF.", "cross_section": "The binary-encounter-Bethe (BEB) model of Kim and Rudd (Phys. Rev. A 50, 3954), a formula with no fitted constant, on the binding and kinetic energies of Hartree–Fock orbitals from PySCF 2.15.1. Those are in def2-TZVP. The level with the largest share (99%) of the orbital that ωB97X-D3(BJ)'s ion lacks is moved to ωB97M-V's vertical ionisation energy, as is any that lies above that, and the others keep Hartree–Fock's energies, which are often too deep. The rates depend strongly on those levels, so they're rougher than the peak. It's the total over all the ions that a collision gives, but leaves out excitation followed by autoionisation. Orbitals of like energies are listed together. Atoms beyond Ne have that basis uncontracted, and SBKJC core potentials, after Huo and Kim (Chem. Phys. Lett. 319, 576). Ionisation from those cores is left out.", "on_G₀W₀'s_levels": "The same sum, on ωB97X-D3(BJ)'s orbitals in that basis, with their binding energies from PySCF's G₀W₀ (density-fitted, by analytic continuation), and with no level moved. Each estimates a band of the photoelectron spectrum, without spin–orbit coupling, though beyond about 20 eV a real band often breaks up into satellites. Levels that DFT puts deeper than 40 eV only keep DFT's energies, and are marked so. A level's make-up is Löwdin's, in the free atoms' orbitals.", "dipole_and_polarisability": "ωB97M-V without its VV10 term, in PySCF, with all electrons in x2c-TZVPPall and diffuse functions. The polarisability is the electronic part alone, from the dipole in small static fields."}, "checks_against_measurements": ["On 1 measured peak cross section of a transition metal's compound, BEB on Hartree–Fock's levels is off by 0.30 Å² (2.0%), but that is too few to judge. BEB on G₀W₀'s levels is off by 9.7%.", "The rates, and the cross sections away from the peak, aren't checked.", "On 23 measured first photoelectron bands of transition metals' compounds (mostly closed shells), G₀W₀ is off by a mean of 0.25 eV (2.6%) and at most 0.7 eV, which passes the limit of 5% that was set beforehand. Their deeper levels aren't checked.", "On 16 measured polarisabilities (of hydrides, halides, three metallocenes and OsO4), ωB97M-V is off by a mean of 0.31 Å³ (3.6%), which passes the limit of 6% that was set beforehand, as do its trends. It had no case like this one, so this counts as unchecked."], "vertical_ionisation_energy_eV": {"ωB97M-V": 8.02, "PBE0-D3(BJ)": 7.79, "r²SCAN-D4": 7.58, "B2GP-PLYP-D3(BJ)": 8.03, "CCSD(T)": 8.14}, "Hartree–Fock_orbitals_[binding_eV,kinetic_eV,electrons]": [[9.2, 39.7, 2, "moved to the ionisation energy"], [10.1, 38.6, 4], [10.7, 36.7, 2], [12.2, 41.7, 2], [13.7, 42.2, 4], [13.9, 38.5, 4], [14.5, 27.3, 2], [16.2, 33.9, 2], [16.6, 31.4, 4], [16.7, 34.6, 2], [16.9, 30.4, 4], [22.2, 39.9, 2], [25.7, 36.8, 2], [29.1, 50.1, 6], [31.6, 47.2, 2], [41.0, 40.4, 6], [68.2, 27.7, 2], [306.0, 436.0, 4], [422.0, 601.9, 8]], "BEB_cross_section_Å²": {"10 eV": 0.393, "12 eV": 1.36, "15 eV": 3.27, "20 eV": 7.45, "30 eV": 13.5, "50 eV": 18.7, "70 eV": 20.0, "100 eV": 19.6, "200 eV": 15.7, "500 eV": 9.32, "1000 eV": 5.67}, "its_peak": {"eV": 77, "Å²": 20.0}, "BEB_rate_coefficient_for_Maxwellian_electrons_m³_per_s": {"kT = 2 eV": {"value": 7.2e-16, "with_the_methods'_highest_and_lowest_ionisation_energies": [6.9e-16, 8.6e-16]}, "kT = 3 eV": {"value": 4.9e-15, "with_the_methods'_highest_and_lowest_ionisation_energies": [4.8e-15, 5.4e-15]}, "kT = 5 eV": {"value": 2.8e-14, "with_the_methods'_highest_and_lowest_ionisation_energies": [2.8e-14, 3e-14]}, "kT = 10 eV": {"value": 1.4e-13, "with_the_methods'_highest_and_lowest_ionisation_energies": [1.4e-13, 1.4e-13]}}, "on_G₀W₀'s_levels": {"G₀W₀_levels_[binding_eV,kinetic_eV,electrons,make-up]": [[8.3, 40.8, 2, "71% N 2p"], [9.0, 39.7, 4, "90% N 2p"], [9.6, 37.6, 2, "82% N 2p"], [11.0, 43.2, 2, "46% N 2p"], [12.2, 44.8, 4, "67% N 2p"], [12.5, 41.2, 2, "67% N 2p"], [13.0, 34.5, 2, "48% C 2p, 31% H 1s"], [13.8, 27.9, 2, "59% C 2p, 38% H 1s"], [15.0, 35.1, 2, "46% C 2p, 30% N 2p"], [15.5, 31.8, 6, "44% N 2p, 29% H 1s"], [15.5, 35.3, 2, "62% N 2p, 32% H 1s"], [15.6, 30.2, 2, "34% C 2p, 32% N 2p"], [19.7, 41.0, 2, "32% H 1s, 23% C 2p"], [22.8, 38.0, 2, "48% C 2s, 31% H 1s"], [25.1, 50.8, 6, "60% N 2s, 30% H 1s"], [26.9, 47.8, 2, "40% N 2s, 27% C 2s"], [36.0, 40.3, 6, "95% Zr 4p"], [59.8, 27.8, 2, "95% Zr 4s", "DFT's"], [280.0, 435.5, 4, "99% C 1s", "DFT's"], [390.8, 601.4, 8, "100% N 1s", "DFT's"]], "BEB_cross_section_Å²": {"10 eV": 0.666, "12 eV": 1.98, "15 eV": 4.61, "20 eV": 9.64, "30 eV": 16.4, "50 eV": 21.9, "70 eV": 23.1, "100 eV": 22.4, "200 eV": 17.8, "500 eV": 10.4, "1000 eV": 6.32}, "its_peak": {"eV": 73, "Å²": 23.1}, "BEB_rate_coefficient_for_Maxwellian_electrons_m³_per_s": {"kT = 2 eV": 1e-15, "kT = 3 eV": 6.7e-15, "kT = 5 eV": 3.7e-14, "kT = 10 eV": 1.7e-13}, "agreement": "Its first level, at 8.28 eV, is 3% above ωB97M-V's vertical ionisation energy. Its peak is 15% above that on Hartree–Fock's levels, and its rate at kT = 3 eV is 37% above theirs."}, "in_ωB97M-V": {"dipole_moment_D": 0.39, "mean_polarisability_Å³": 16.2}, "atoms_in_ωB97X-D3(BJ)_Å": "Zr 0.000 0.000 0.000; N 0.888 -1.078 -1.514; H 0.420 -1.586 -2.253; H 1.883 -1.090 -1.703; N -0.368 -1.284 1.559; H -1.031 -1.111 2.305; H -0.001 -2.221 1.664; N -1.775 0.873 -0.583; H -1.936 1.843 -0.822; H -2.655 0.379 -0.666; C 2.085 1.732 1.741; N 1.320 1.436 0.552; C 1.507 2.393 -0.523; H 1.893 0.970 2.511; H 1.818 2.721 2.164; H 3.173 1.745 1.535; H 2.562 2.445 -0.857; H 0.908 2.105 -1.410; H 1.189 3.415 -0.236", "run_times": ["ωB97X-D3(BJ) relaxations of a neutral species, with its vibrations, and its single points in four functionals and with spin–orbit coupling, and its ions at that structure, its Hartree–Fock orbitals and its dipole in small fields, in PySCF (19 atoms): 1,283 s on 8 vCPUs (AMD EPYC).", "ωB97X-D3(BJ) single points of a neutral and its cation, with the neutral's Hartree–Fock orbitals and G0W0 levels, in PySCF (19 atoms): 161 s on 8 vCPUs (AMD EPYC)."]}